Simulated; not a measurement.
{"fragment": "N2O", "formula": "N2O", "covered_by": "acac*, 4 in the cell, or 2.5 a nm²", "abbreviations": {"acac": "acetylacetonate, C5H7O2"}, "face": "Ru(0001)", "about": "Part of a network of reactions for the thermal atomic layer deposition of Ru on itself. The slab was cut from the crystal at rev-vdW-DF2's lattice (a = 2.711, c = 4.276 Å), and is 6.4 Å thick, with its lowest 50% of atoms held. In rev-vdW-DF2's tests of this slab with Cl, CO and an adatom, a finer k-mesh than the energies' moved an energy of adsorption by up to 0.01 eV (0.5%), a wider cell (where the site was the same) by 0.01 eV (0.6%), and more held layers by 0.07 eV (3.3%), where the percentages are of those energies' mean size.", "method": "Plane-wave PAW DFT in our DFT code. rev-vdW-DF2 made the structures and vibrations, from starts that learned potentials proposed, and r²SCAN+rVV10, optB88-vdW and RPBE are single points on those structures. optB88-vdW is close kin to rev-vdW-DF2, so their agreement shows little. RPBE has no dispersion, so it binds large fragments too weakly, to the slab and to each other. A star marks what is adsorbed. Energies are electronic, with no zero-point energy unless they say so. PET-MAD ran with D3 dispersion. The slab is Ru100, with its lowest 50 atoms held, in a cell of 1.59 nm² by 25 Å, with a dipole correction. Its k-mesh is 2×2 shifted for structures and 3×3 shifted for energies, which are extrapolated from a Gaussian smearing of 0.2 eV. Each energy had a search for lower electronic states. rev-vdW-DF2's also tested for a magnet, and the other methods have spin only where it found one. In a bond or a structure the slab's atoms are marked (s) and the layer's (l), and z is from the slab's highest atom under the layer alone. Atoms count as bonded within 1.22 times the sum of their covalent radii plus 0.1 Å, and hollows of different stacking aren't told apart. Wavenumbers are with the slab held still, so by the reduced mass the stretch of a bond to one of its atoms is too low, by up to about half where that atom is much the lighter. The layer is held still too, so the stretch of a heavy atom's bond to one of its light atoms can be several times too low. The layer's copies are spectators, and whatever the equation names is added to them. Every structure has that same count, which stay whole on the slab but are arranged anew, and its energy is taken against the layer alone, as its own search arranged it, which needn't be the lowest way. What is added can squeeze the spectators into the rest of a small cell, which can cost more than on a wide face at this coverage. Only a metal atom that is added, bare or in a complex, may bond to spectators, and not if one of its ligands is their like. Any other bond to one counts as another species, and so as another step. Whether such a layer would form, or last at a process's temperature, isn't tested here.", "the_layer_alone_in_rev-vdW-DF2": {"copies_by_their_bonds": {"C to 1 Ru (×2); O to 1 Ru (×2)": 2, "C to 1 Ru (×3); O to 1 Ru; O to 2 Ru": 1, "C to 1 Ru; H to 1 Ru (×2); O to 1 Ru (×2)": 1}}, "known_errors": ["Against 9 binding energies of H, O and small molecules on Ru, Rh and Ir, derived from measurements, the mean absolute error was 0.33 eV (29% of the mean size) in rev-vdW-DF2, 0.49 (43%) in r²SCAN+rVV10, 0.33 (29%) in optB88-vdW and 0.29 (25%) in RPBE. In rev-vdW-DF2, all of them were too strong. RPBE's error is mostly that of NH₃ and two alkanes, which it binds too weakly or not at all. In rev-vdW-DF2, 7 differences between them of over 0.2 eV (0.61 on average) were 25% off, and 100% had the right sign. So rev-vdW-DF2 missed our pass mark (0.2 eV and 25%, with differences under 50% off and 85% right in sign). Trends between faces are barely tested. No measured case had a halogen, a precursor or a large ligand, or was on Mo or a compound.", "That check is of clean faces. Among spectators only two values were checked, water's binding among O on Ru and CO's barrier to burning among O on Rh (with 0.44 of a layer, against the measured 0.5), and the mean absolute error was 0.18 eV (20% of the mean size) in rev-vdW-DF2, 0.33 (37%) in r²SCAN+rVV10, 0.18 (21%) in optB88-vdW and 0.27 (30%) in RPBE. These are too few for a pass.", "A lower arrangement may exist. A fragment that is no step's reactant has seldom had such a start.", "Of 161 random states and tops on covered faces, a search twice as long from another seed found one lower by over 0.1 eV for 29 (18%), by 1.12 eV at most, and only a higher one for 25. It found one for 1 of the 2 that had none.", "In 14 random cases with no spin in the narrower cells, VASP's r²SCAN+rVV10 gave the saddles' heights over their two ends within 0.008 eV of this program's on average (1.0% of their mean size), and 0.04 eV at worst."], "search": "The learned potential PET-MAD relaxed 56 starts, and then 48 changes to the lowest. The starts brought the free molecule down onto the layer or into a hole in it, or took its poses from the clean face, so a lower form may lie behind a barrier. Some were set aside, as it broke up (1 start). Another learned potential relaxed the lowest again. DFT relaxed 5 of the proposed structures.", "reaction": "N2O(g) → N2O*", "its_energy_eV": {"covered": {"rev-vdW-DF2": -1.36, "r²SCAN+rVV10": -1.66, "optB88-vdW": -1.42, "signs": "agree"}}, "entrance": "PET-MAD pressed the molecule through the layer onto the slab and lifted it off in several ways, and DFT relaxed only the highest point of the lowest one or two, with the height of its centre held and springs that keep its bonds from stretching far, which can raise it. A point whose layer then moved by over 0.8 Å is passed over, so the easiest way in may be lower. It lay 2.2 Å from the slab, and at -0.08 eV against the free molecule in rev-vdW-DF2. So no clear barrier over the gas was seen, but the potential may hide one further in. The layer moved by up to 0.7 Å in that relaxation, so a point further in may lie higher.", "in_rev-vdW-DF2": {"bonded": "N to 3 Ru; N to 1 Ru; O to 1 Ru", "bonds_to_the_slab_Å": {"N1–Ru(s)": [2.0, 2.1, 2.12], "N2–Ru(s)": [2.19], "O3–Ru(s)": [2.11]}, "own_bonds_Å": {"N1–N2": 1.35, "N2–O3": 1.41}, "bader_charge_e": -1.33, "bader_charges_e": {"N1": -0.63, "N2": -0.06, "O3": -0.64}, "work_function_eV": {"the_layer_alone": 3.63, "with_it": 3.51}, "wavenumbers_cm-1": "188 198 282 341 426 463 669 706 935", "to_the_nearest_spectators_Å": ["N2–H(l) 2.24", "O3–H(l) 2.53", "N2–H(l) 2.88"], "structure_Å": "N1 0.00 0.00 1.18; N2 -0.41 1.07 1.90; O3 -1.81 1.15 1.91; Ru(s) -1.25 -0.82 -0.15; Ru(s) 1.53 -0.72 -0.11; Ru(s) 0.17 1.63 -0.13; Ru(s) -2.50 1.57 -0.04; H(l) 0.70 2.85 2.68; H(l) -3.61 -0.59 2.27; H(l) 2.42 1.56 1.84"}, "notes": ["So that value says nothing of the layer's effect, and isn't given."], "run_times": ["a search for a fragment's layers with the learned potential PET-MAD (226 atoms): 8,138 s on 16 vCPUs (AMD EPYC).", "anneals by molecular dynamics, and relaxations with a learned potential, and not DFT (156 atoms): 108 s on one shared H100.", "relaxations with a learned potential, and not DFT, 2 runs (156 to 159 atoms): 3 to 4 s each on one shared H100.", "rev-vdW-DF2 relaxation of a slab in our DFT code, 9 runs (156 to 159 atoms): 301 to 1,219 s each on 16 vCPUs (AMD EPYC, Intel Xeon).", "a run of our DFT code that needed more memory (156 atoms): 382 s on 16 vCPUs (AMD EPYC).", "rev-vdW-DF2 single point on a slab in our DFT code, with a search for lower electronic states (156 atoms): 546 s on 32 vCPUs (AMD EPYC).", "a search for a fragment's poses with the learned potential PET-MAD (103 atoms): 631 s on 16 vCPUs (AMD EPYC).", "a search for a fragment's poses among spectators with the learned potential PET-MAD (159 atoms): 2,285 s on 16 vCPUs (Intel Xeon).", "rev-vdW-DF2 single point on a slab in our DFT code, with a search for lower electronic states, 4 runs (156 to 159 atoms): 96 to 1,329 s each on 16 vCPUs (AMD EPYC, Intel Xeon).", "r²SCAN+rVV10 single point on a slab in our DFT code, with a search for lower electronic states, 3 runs (156 to 159 atoms): 358 to 860 s each on 16 vCPUs (AMD EPYC, Intel Xeon).", "optB88-vdW single point on a slab in our DFT code, with a search for lower electronic states, 3 runs (156 to 159 atoms): 133 to 359 s each on 16 vCPUs (AMD EPYC, Intel Xeon).", "RPBE single point on a slab in our DFT code, with a search for lower electronic states, 3 runs (156 to 159 atoms): 90 to 143 s each on 16 vCPUs (AMD EPYC).", "rev-vdW-DF2 force constants of an adsorbate by finite differences in our DFT code (159 atoms): 613 s on 16 vCPUs (AMD EPYC).", "rev-vdW-DF2 relaxation with a molecule's height held in our DFT code, with the learned potential PET-MAD choosing the steps, 2 runs (159 atoms): 270 to 337 s each on 16 vCPUs (AMD EPYC)."]}